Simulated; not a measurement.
{"formula": "ScHf2Ga2", "space_group": "P4/mbm", "property": "plasma frequency and Fermi velocity", "method": {"name": "r²SCAN", "program": "The DFT code and BoltzTraP2 26.3.1", "known_error": "In our tests on 28 metals, its plasma frequencies missed the measured ones by 13% in the median and were mostly too high, most of all in the magnets Fe and FeSn, at 1.7 and 2.6 times the measured."}, "notes": ["BoltzTraP2 interpolated the bands from 690 irreducible k-points. The sums over the Fermi surface are at 300 K, without spin–orbit coupling. The plasma frequency is Drude's, unscreened. All electrons are taken to have one mean free path λ, which isn't calculated. Correlations that make electrons heavier are left out.", "These are the figures of the magnetic order that is given, and can change much with that order."], "caution": "The crystal's structure or ground state is in some doubt; see the notes after the results.", "values": {"plasma_frequency_eV": 2.89, "rms_fermi_velocity_1e5_m_per_s": 3.04, "resistivity_times_mean_free_path_1e-16_ohm_m2": 19.2, "lowest_plasma_frequency_eV": 2.82, "highest_plasma_frequency_eV": 3.03, "resistivity_times_mean_free_path_along_best_axis_1e-16_ohm_m2": 16.5, "resistivity_times_mean_free_path_along_worst_axis_1e-16_ohm_m2": 21.0, "spin_polarisation_of_current_percent": 48}, "structure": {"cell": {"a": 7.188, "c": 3.76}, "sites": [["Sc", "2a", 0, 0, 0], ["Hf", "4h", 0.1752, 0.6752, 0.5], ["Ga", "4g", 0.3762, 0.8762, 0]], "relaxed_in": "r²SCAN", "starting_structure": "a calculated one from the Alexandria database"}, "ground_state": {"method": "r²SCAN", "program": "dft", "energy_above_hull_meV_per_atom": 55, "magnetic_order": "ferromagnetic"}, "notes_on_the_results": {"notes": ["The plasma frequency is 2.82 eV in the ab plane and 3.03 along c, with a root mean square of 2.89.", "The resistivity times λ is 21.0 × 10⁻¹⁶ Ω m² in the ab plane and 16.5 along c, with a harmonic mean of 19.2.", "The mean plasma frequency is 2.49 eV for the majority spin and 1.48 eV for the minority spin, which add in squares. In these sums the two spins have 0.48 and 0.20 states per eV and atom, with root-mean-square velocities of 3.10 and 2.88 × 10⁵ m/s. With one relaxation time, the current's spin polarisation is 48%, in favour of the majority spin.", "The remaining notes are on the crystal's structure and ground state.", "DFT often gives a metal weak moments that the real one lacks, so this one's may not be real."]}, "run_times": {"this_property": ["r²SCAN single point with band energies, 7 runs (10 atoms, 448 k-points, spin-polarised): from 17 s (bands at 54 k-points) to 45 s (bands at 320 k-points) on 16 vCPUs (AMD EPYC), summing to 4.0 min.", "BoltzTraP2, band interpolation and Boltzmann transport, 4 runs (10 atoms, 20 bands): from 5 s (54 irreducible k-points) to 11 s (690 irreducible k-points) on 4 vCPUs (AMD EPYC), summing to 26 s.", "Together these used 65 vCPU-minutes."]}}